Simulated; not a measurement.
{"formula": "Ag3ReCl2F6", "space_group": "C2/m", "property": "relaxed structure and formation energy", "method": {"name": "r²SCAN", "program": "dft", "known_error": "On oxides and halides in our tests, it missed measured formation enthalpies by 0.07 eV per atom and volumes by 1% on average. Its competing phases and elements may have used any of our builds. Put on one zero, their energies agreed within 0.13 meV per atom in nine of ten, but about one magnetic run in fifty ended in another state."}, "notes": ["The values with spin–orbit coupling rest on a further run, with no atom moved and the spins started along c. All the others leave it out.", "The hull is built from a list of measured and predicted phases of these elements, in the same method. Most of those were relaxed by a learned potential and then loosely by DFT, which in a few left the potential's cell as it was.", "In our tests the cohesive energies of 22 transition metals missed by 0.4 eV per atom on average, and a compound carries its elements' errors in proportion.", "A label such as Ag1 counts that element's sites, in the structure's order.", "The formation energy is relative to fcc Ag, hcp Re, Cl₂ molecules and F₂ molecules.", "Our list of phases has no other structure of this formula, so none was compared.", "Its gap is called direct or indirect in the zone of the magnetic cell, which is twice as large as the crystal's primitive cell and folds its bands.", "The magnetic orders were compared without spin–orbit coupling, which is strong on Re, and can change which is lowest.", "r²SCAN can choose the wrong magnetic order, or give one to a crystal that really has none."], "caution": "Some of these results are doubtful; see the notes after them.", "structure": {"cell": {"a": 13.47, "b": 7, "c": 4.514, "beta": 91.01}, "sites": [["Ag", "2a", 0, 0, 0], ["Ag", "4f", 0.25, 0.25, 0.5], ["Re", "2d", 0, 0.5, 0.5], ["Cl", "4i", 0.1789, 0, 0.1715], ["F", "4i", 0.3821, 0, 0.726], ["F", "8j", 0.0626, 0.3069, 0.7313]], "relaxed_in": "r²SCAN", "before_relaxation": {"source": "a calculated one from the Alexandria database", "space_group": "C2/m", "cell": {"a": 13.802, "b": 7.231, "c": 4.839, "beta": 96.69}, "sites": [["Ag", "2a", 0, 0, 0], ["Ag", "4f", 0.25, 0.25, 0.5], ["Re", "2d", 0, 0.5, 0.5], ["Cl", "4i", 0.1765, 0, 0.1989], ["F", "4i", 0.3894, 0, 0.7095], ["F", "8j", 0.0643, 0.3084, 0.7289]]}}, "values": {"formation_energy_eV_per_atom": -1.598, "energy_above_hull_meV_per_atom": 5, "cohesive_energy_eV_per_atom": 3.6, "band_gap_eV": 0.2, "gap_is_direct": false, "least_direct_gap_eV": 0.38, "density_g_per_cm3": 5.42, "volume_Å3_per_atom": 17.73, "magnetic_order": "antiferromagnetic", "kind_of_order_is_decided_in_this_method": true, "net_moment_μB_per_formula_unit": 0.0, "formation_energy_with_spin_orbit_eV_per_atom": -1.595, "band_gap_with_spin_orbit_eV": 0.21, "dimensions_of_bonding": 3, "is_polar": false, "nearest_neighbours_Å": {"Re–F": 1.9, "Ag–Cl": 2.48}, "neighbours": {"Ag1": "2 Cl at 2.52 Å and 4 F at 2.61 Å", "Ag2": "2 Cl at 2.48 Å and 4 F (2 at 2.68 and 2 at 2.78 Å)", "Re": "6 F at 1.90 Å [ReF₆ octahedron, angles 86 to 94°]", "Cl": "3 Ag (2 at 2.48 and 1 at 2.52 Å)", "F1": "1 Re at 1.90 Å and 2 Ag at 2.68 Å", "F2": "1 Re at 1.90 Å and 2 Ag at 2.61 and 2.78 Å"}, "shortest_distances_of_other_pairs_Å": {"Ag–Ag": 3.5, "Ag–Re": 3.8}, "lowest_mixture_of_other_formulas": [{"formula": "AgReF6", "space_group": "R-3", "share_of_atoms": 0.667, "formation_energy_eV_per_atom": -2.084, "structure_is_from": "our own calculations"}, {"formula": "AgCl", "space_group": "Fm-3m", "share_of_atoms": 0.333, "formation_energy_eV_per_atom": -0.642, "structure_is_from": "the Materials Project"}], "energy_above_that_mixture_meV_per_atom": 5}, "notes_on_the_results": {"notes": ["DFT reaches this structure both by itself and after a learned potential has taken the relaxation's first steps. No distortion of lower symmetry was looked for, except any that an order of spins or orbitals brings, so the crystal may be unstable against one.", "Through its 2 Cl and 4 F, Ag1 shares corners with 8 Ag (Ag–Cl/F–Ag 111 to 123°) and 4 Re. Through its 2 Cl and 4 F, Ag2 shares edges with 2 Ag and 2 Re, and corners with 4 Ag (Ag–Cl/F–Ag 111 to 123°). Through its 6 F, Re shares edges with 4 Ag, and corners with 4 Ag.", "Without a U, the gap in r²SCAN of a compound with moments on an open d shell can be several times too narrow."]}, "run_times": {"relaxation_and_ground_state": ["The learned potential PET-MAD, first guess at the structure, which DFT may not use (12 atoms): 16 s on 4 vCPUs (AMD EPYC).", "r²SCAN single point, 5 runs (12 atoms): from 19 s (120 k-points, light settings) to 31 s (98 k-points, spin-polarised, light settings) on 4 vCPUs (Intel Xeon), summing to 2.2 min.", "r²SCAN single point, 16 runs (spin-polarised): from 9 s (24 atoms, 49 k-points, light settings) to 56 s (24 atoms, 90 k-points, light settings) on 16 vCPUs, summing to 5.2 min.", "r²SCAN relaxation, 7 runs (spin-polarised): from 10 s (12 atoms, 48 k-points, 2 steps) to 1.9 min (24 atoms, 36 k-points, 13 steps) on 16 vCPUs, summing to 5.6 min.", "r²SCAN single point with band energies, 3 runs (24 atoms, spin-polarised): from 25 s (36 k-points, bands at 12 k-points) to 64 s (96 k-points, bands at 26 k-points) on 16 vCPUs, summing to 2.2 min.", "r²SCAN+SOC single point with band energies (24 atoms, 36 k-points, bands at 12 k-points): 84 s on 16 vCPUs (Intel Xeon).", "Together these used 4.0 vCPU-hours."]}}